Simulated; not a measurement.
{"formula": "Ba4Zn2Ga3", "space_group": "C2/m", "property": "orbital make-up of the electronic states", "method": {"name": "r²SCAN, with Löwdin's projections of the states", "program": "our DFT code", "known_error": "In our tests on 61 crystals, our DFT code and VASP agreed within 0.05 eV on a centre and 1 point on a share nine times in ten, but another choice of orbitals often changes a share by 10 to 60% of itself, and typically moves a centre by 0.1 eV, or by 0.3 for an early metal's d and 0.7 for a metal's p."}, "notes": ["Our DFT code projects the states on free atoms' orbitals, made orthogonal by Löwdin's method, and our own script averages over energy, so counts and shares are approximate.", "A shell's centre is the mean energy of the middle 80% of its filled states, over all its element's atoms, and its marks are the means around their 10% and 90% points. Its count includes its share of the bonds, so a formally empty shell has one too.", "In our tests against measurement (in arXiv:1505.05245 and arXiv:2007.11150), r²SCAN put the d states of Zn and Cd 1.6 to 3.2 eV too high.", "Energies are from the Fermi level, and states are counted down to −17 eV. A shell may have gaps between its marks, so its centre is a mean and needn't be a level. Weight in a distant band can pull a mark far out, and the centre too.", "Densities of states are of both spins, and are converged to about 5%, except beside narrow peaks and in dips. Those at the Fermi level are averaged over about 0.1 eV, so beside a steep edge they take in its tail.", "The rest of the states lies in shells that aren't named, such as most elements' outer s, or in no orbital, as between the atoms. Most metals' empty p shells aren't projected on, so their neighbours' counts and shares take in part of that weight.", "The empty d shell of Ba is projected on for the shares, and not for the counts.", "The d shell of Ba is wide enough to take in part of the neighbours' states, so its weight at the Fermi level can be too high.", "These states are calculated without spin–orbit coupling, which would split Ba 5p."], "structure": {"cell": {"a": 17.3, "b": 4.309, "c": 7.858, "beta": 105.71}, "sites": [["Ba", "4i", 0.2445, 0, 0.2008], ["Ba", "4i", 0.4237, 0, 0.6095], ["Zn", "4i", 0.4096, 0, 0.0373], ["Ga", "2a", 0, 0, 0], ["Ga", "4i", 0.0868, 0, 0.7705]], "relaxed_in": "r²SCAN", "starting_structure": "a calculated one from the Alexandria database"}, "values": {"filled_shells": {"Ba 5p": {"electrons_per_atom": 6.0, "centre_eV": -14.22, "lower_mark_eV": -14.7, "upper_mark_eV": -13.9}, "Zn 3d": {"electrons_per_atom": 10.0, "centre_eV": -7.32, "lower_mark_eV": -7.6, "upper_mark_eV": -7.1}, "Ga 4s": {"electrons_per_atom": 1.5, "centre_eV": -5.9, "lower_mark_eV": -8.6, "upper_mark_eV": -2.6}, "Ga 4p": {"electrons_per_atom": 3.0, "centre_eV": -2.07, "lower_mark_eV": -6.9, "upper_mark_eV": -0.4}}, "states_at_the_fermi_level_per_eV_per_atom": 0.68, "mean_states_per_eV_per_atom_in_ranges_from_the_fermi_level": {"−1.5 to 0 eV": 0.67, "−0.3 to 0 eV": 0.8, "0 to 0.3 eV": 0.67, "0 to 1.5 eV": 0.64}, "shares_at_the_fermi_level_percent": {"Ba 5d": 58, "Ga 4p": 26, "Ga 4s": 2, "the rest": 14}, "states_at_the_fermi_level_per_eV_per_atom_of_its_element": {"Ba 5d": 0.89, "Zn 3d": 0.014, "Ga 4s": 0.034, "Ga 4p": 0.53}}, "ground_state": {"method": "r²SCAN", "program": "our DFT code", "energy_above_hull_meV_per_atom": 85, "magnetic_order": "none"}, "notes_on_the_results": {"notes": ["Within 1.5 eV of the Fermi level the density of states, per eV and atom and averaged over about 0.1 eV, is highest (0.82) at −0.15 eV. Within 1.5 eV of the Fermi level it is lowest (0.48) at +1.25 eV."]}, "run_times": {"this_property": ["Our DFT code, r²SCAN single point with density of states, 2 runs (9 atoms, 405 k-points, 2,304-point k-mesh for the density of states): 91 s to 2.5 min each on 16 vCPUs (Intel Xeon).", "Of these, the runs added for the analysis of the shells (methods run: r²SCAN) used 40 vCPU-minutes.", "Of these, the runs added for the analysis of the Fermi level (methods run: r²SCAN) used 24 vCPU-minutes.", "A calculation may also rest on runs that weren't added for it."]}}